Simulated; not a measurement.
{"formula": "HoAu4", "space_group": "I4/m", "property": "surface energy and work function", "of": {"face": "(1 1 0)", "termination": "Au, with Au at 0.95 Å and Ho at 1.90 Å beneath it as cut"}, "method": {"name": "r²SCAN on a slab", "program": "our DFT code", "known_error": "In our r²SCAN tests, work functions were 0.2 eV too low on average and up to 0.7 (37 faces of 16 crystals), and five elements' mean surface energies within 21% of measurement; compounds' are untested."}, "notes": ["The surface stress is rough: in our test on one face of a metal, it went from 0.8 to 1.9 N/m with the mesh and the thickness.", "The cut breaks 40.3 Au–Au (2.97 to 2.99 Å) and 10.1 Ho–Au (3.01 Å) bonds per nm², for the two new faces together.", "The slab is bare and stoichiometric. A learned potential (PET-OMat) chose its cut and starting positions, from which r²SCAN relaxed it. A reconstruction may have been missed, and no other thickness was tried.", "The values leave out spin–orbit coupling.", "The remaining notes are on the crystal's structure and ground state.", "Ho is calculated as trivalent, with its 4f electrons held in the core, so their moment and levels are left out. Its PAW file is pslibrary's, regenerated with an added f projector that was set by agreement with VASP.", "The ground state's values with spin–orbit coupling are our DFT code's without it, plus the changes that VASP finds in r²SCAN, since our DFT code can't add it with our PAW files that hold 4f electrons in the core."], "structure": {"cell": {"a": 6.724, "c": 4.175}, "sites": [["Ho", "2a", 0, 0, 0], ["Au", "8h", 0.199, 0.4005, 0]], "relaxed_in": "r²SCAN", "starting_structure": "a measured one from the Crystallography Open Database", "slab": {"atoms": 15, "thickness_A": 14.3, "surface_cell": {"a": 4.18, "b": 5.19, "gamma": 66.3}}}, "values": {"surface_energy_J_per_m2": 1.14, "work_function_eV": 4.8, "tensile_surface_stress_averaged_over_directions_N_per_m": 1.3, "outer_atoms_move_out_from_slab_middle_A": {"Au": -0.12}}, "ground_state": {"method": "r²SCAN", "program": "our DFT code", "energy_above_hull_meV_per_atom": 0, "magnetic_order_without_4f_moments": "none"}, "run_times": {"this_property": ["The learned potential PET-OMat, first guess at the structure, which DFT may not use (5 atoms): 8 s on 4 vCPUs (Intel Xeon).", "The learned potential PET-OMat, screening and relaxations of candidate slabs, 3 runs (at most 112 atoms): from 21 s (1 face) to 1.7 min (15 faces) on 16 vCPUs, summing to 2.6 min.", "Our DFT code, r²SCAN relaxation in a fixed cell, 3 runs (cell with vacuum): from 12 s (15 atoms, 81 k-points, 5 steps) to 1.9 min (20 atoms, 49 k-points, 4 steps) on 16 vCPUs, summing to 2.8 min.", "Our DFT code, r²SCAN single point, 3 runs (cell with vacuum): from 17 s (15 atoms, 169 k-points) to 1.7 min (30 atoms, 77 k-points) on 16 vCPUs, summing to 2.5 min.", "Our DFT code, r²SCAN single point, 3 runs (5 atoms): from 95 s (2,079 k-points) to 2.0 min (2,366 k-points) on 4 vCPUs (Intel Xeon), summing to 5.3 min.", "Together these used 2.5 vCPU-hours.", "These runs were for 3 cuts of its faces together."]}}